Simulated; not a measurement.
{"material": "amorphous SiO₂/largely crystalline HfO₂ with an oxide layer of 75% Al and 25% Zr", "family": "dipole layers between amorphous silica and largely crystalline hafnia", "design": {"dopant": "Al", "codopant": "Zr", "share": 25}, "added_cations_1e14_per_cm2": {"Al": 5.44, "Zr": 1.81}, "method": "Learned potentials made this structure. NEP89 quenched the two films, and PET-MAD relaxed them, and then, with every mass set to 25 u, melted the middle of the stack at 5000 K, held it at 3200 K for 4.5 ps, cooled it to 1400 K in 9 ps and then to 100 K, and relaxed it. r²SCAN at 500 eV (PAW, Γ point, dipole correction) then relaxed it for up to 12 steps, towards 0.12 eV/Å. Atoms tagged 0 stayed where the potentials put them, and those tagged 2 moved as one body. The undoped stacks' and crystalline oxides' values were calculated beforehand in the DFT code, with the same PAW files. A threshold shift is the vacuum step of a blank, which is the same stack with a layer of HfO₂, less this stack's.", "check_against_measurements": "This method missed its check: for six elements, differences between mean shifts were 0.32 V off, where 0.25 was allowed and predicting no change gives 0.44. That supports a large change's direction, and not its size. The other quantities are unchecked. Measured with Al alone, in other stacks: +40 mV for each 10¹⁴/cm² (Suarez-Segovia et al., IEEE Electron Device Letters), and +0.12 V for 0.56 nm of its oxide (Zheng et al., IEEE Transactions on Electron Devices, 2022). No measured shift was compared for Zr.", "limits": "There is no silicon channel, gate metal or fixed charge, and the layer was put at the interface by hand. The potentials have no explicit long-range electrostatics. PET-MAD's energies favour large dipoles more than r²SCAN's do, so it probably exaggerates differences between layers. The slab's free faces can set its gap. The melt's height is fixed by an assumed volume for each oxide, which the added thickness mostly repeats.", "note": "This is one small glass. Its step scatters from glass to glass by 0.6 to 1.2 V, depending on the layer, so only the mean of many is a prediction. A state's shares are as the DFT code divides it among the atoms, and another division would give other shares.", "zero_of_the_shifts": "The blank only adds HfO₂ to HfO₂, which should shift nothing, yet its vacuum step lies 0.26 ± 0.05 V from that of the stack with no layer, for an unknown cause. So the zero of these shifts is unsure by about that much, and those from the blank were mostly more negative than the measured ones.", "threshold_shift_of_all_cells_V": {"mean": 0.137, "standard_error": 0.077, "cells": 126, "mean_from_the_stack_with_no_layer": 0.397}, "r2SCAN": {"vacuum_step_hafnia_less_silica_eV": -0.671, "slab_gap_eV": 3.549, "highest_filled_state_shares": {"Si": 0.0, "O": 0.96, "Hf": 0.04, "Al": 0.0, "Zr": 0.0}, "lowest_empty_state_shares": {"Si": 0.01, "O": 0.33, "Hf": 0.19, "Al": 0.0, "Zr": 0.46}, "threshold_shift_V": -0.855, "largest_force_left_eV_per_angstrom": 0.089, "dopants": {"Al": {"effective_coordination_number": 4.38, "oxygen_bond_angstrom": 1.81, "share_of_its_oxygens_on_Si": 0.45, "share_of_its_oxygens_on_Hf": 0.5}, "Zr": {"effective_coordination_number": 4.28, "oxygen_bond_angstrom": 2.005, "share_of_its_oxygens_on_Si": 0.44, "share_of_its_oxygens_on_Hf": 0.67}}, "Si_O_Si_bridges": 41, "oxygens_on_one_Si": 14, "O_O_bonds": 0}, "structure_from_the_learned_potentials": {"cell_angstrom": [10.5, 10.5, 29.0], "elements": "Si Si O O Si O Si O Si Si O O O O O O Si O O Si O O Si O O O O O Si O O O O Si O O Si Si O O Si O Si Si O O Si Si O O O O O O Si O O O O O O O Si O O Si O Si Si O O Si O O O Hf Hf O Hf Hf O Hf Hf O O O O O O Hf O O O O O O O O O Hf Hf O O O Hf Hf O O O Hf O O O O Hf O Hf O O Hf Hf O Hf Hf Hf Hf O O O O O Hf O Hf O O O O O Hf O O O Hf O O O Al Al Al O Al O O O O Zr Al O Al O O O Zr O", "tags": "101011110001111000100001101100000001100111100011101010011100011000010001112212221112122122111221222121121112122221211122121121211122221121211122111111111111111111111", "positions_angstrom": [[1.727, 0.469, 12.232], [3.743, 7.962, 6.316], [10.363, 7.444, 11.889], [6.683, 7.696, 8.211], [0.596, 8.55, 10.937], [1.42, 7.836, 9.755], [8.844, 6.837, 11.654], [2.678, 5.584, 9.315], [7.82, 4.75, 7.369], [2.595, 2.684, 7.646], [5.491, 1.182, 6.483], [4.458, 7.637, 15.375], [4.086, 6.372, 12.502], [1.694, 9.35, 11.842], [7.346, 9.821, 9.298], [7.615, 5.301, 8.888], [2.109, 6.927, 8.626], [10.08, 1.79, 8.482], [5.961, 6.457, 10.67], [6.416, 6.373, 9.096], [4.412, 10.348, 8.445], [3.906, 3.559, 7.965], [4.159, 0.345, 6.908], [7.917, 7.083, 12.92], [8.215, 7.58, 10.362], [9.396, 4.462, 7.206], [5.979, 4.49, 12.605], [1.278, 0.495, 13.797], [6.806, 7.455, 6.6], [1.114, 6.364, 7.494], [6.284, 1.548, 8.979], [2.072, 2.208, 9.082], [2.573, 7.153, 5.464], [4.028, 4.717, 9.086], [5.128, 5.672, 8.433], [0.812, 1.177, 11.089], [8.657, 8.867, 9.493], [6.64, 1.864, 7.414], [7.368, 5.939, 6.344], [6.132, 6.211, 20.13], [9.274, 3.718, 11.413], [10.449, 3.441, 10.349], [9.016, 3.523, 14.31], [9.496, 8.738, 6.671], [3.752, 9.564, 6.016], [1.523, 3.654, 6.972], [4.71, 0.35, 12.285], [0.596, 2.093, 9.744], [4.444, 4.321, 10.601], [0.493, 5.216, 5.276], [8.985, 5.289, 11.339], [6.892, 3.44, 7.136], [3.251, 1.04, 12.086], [9.544, 8.254, 8.233], [1.056, 6.641, 5.902], [5.345, 10.391, 10.879], [9.896, 9.513, 10.369], [7.925, 2.858, 11.262], [3.296, 7.754, 7.881], [2.926, 1.389, 6.755], [8.011, 1.134, 7.016], [9.844, 3.433, 12.935], [5.117, 5.427, 11.636], [10.473, 7.84, 5.719], [5.292, 7.533, 5.984], [9.605, 1.288, 6.988], [10.063, 10.273, 6.606], [5.836, 0.05, 9.371], [0.107, 3.94, 6.268], [7.954, 8.522, 6.129], [10.096, 2.412, 5.88], [4.746, 3.556, 16.312], [4.11, 5.141, 18.972], [3.149, 3.664, 16.856], [1.942, 4.027, 21.907], [8.661, 0.526, 23.289], [7.128, 1.647, 18.302], [4.66, 7.531, 21.713], [3.414, 0.528, 23.298], [6.075, 2.277, 22.188], [0.635, 3.789, 17.817], [0.475, 6.424, 15.32], [1.163, 9.868, 15.523], [9.912, 4.03, 21.702], [0.425, 2.242, 20.047], [9.911, 0.529, 21.706], [4.71, 2.281, 23.665], [6.118, 8.93, 20.017], [4.66, 0.532, 21.71], [0.828, 5.778, 22.188], [9.368, 7.632, 15.299], [1.05, 6.393, 17.166], [9.203, 1.133, 18.211], [9.909, 7.529, 21.703], [1.941, 7.53, 21.908], [5.149, 7.812, 17.748], [9.959, 2.28, 23.663], [7.519, 9.279, 23.712], [7.518, 5.774, 23.717], [4.96, 9.49, 16.45], [6.075, 9.278, 22.19], [9.394, 10.196, 15.487], [9.143, 7.177, 18.965], [2.268, 2.278, 23.724], [2.215, 5.168, 18.432], [0.719, 0.553, 18.814], [7.596, 9.119, 17.493], [2.269, 9.278, 23.723], [7.537, 1.644, 16.356], [3.413, 7.528, 23.3], [7.19, 0.528, 21.897], [4.66, 4.035, 21.713], [1.94, 0.528, 21.91], [0.695, 9.214, 17.471], [0.828, 2.278, 22.192], [5.863, 2.173, 19.947], [0.499, 7.783, 18.875], [5.074, 5.023, 15.772], [9.96, 9.274, 23.663], [8.664, 7.524, 23.289], [9.924, 3.82, 19.576], [7.517, 2.275, 23.711], [7.262, 7.686, 18.81], [4.328, 7.578, 19.671], [0.827, 9.277, 22.191], [4.254, 0.63, 19.608], [7.191, 4.028, 21.898], [4.944, 2.305, 15.325], [7.998, 3.502, 19.046], [1.629, 7.916, 14.588], [7.187, 7.526, 21.905], [3.413, 4.028, 23.299], [9.959, 5.775, 23.66], [8.663, 4.025, 23.287], [2.441, 7.07, 19.101], [0.661, 9.431, 20.008], [4.71, 5.779, 23.674], [3.524, 9.344, 19.681], [2.267, 5.778, 23.719], [6.042, 4.467, 19.157], [5.417, 0.395, 17.938], [0.717, 5.412, 19.859], [4.712, 9.28, 23.669], [6.073, 5.776, 22.196], [0.8, 1.125, 16.652], [6.722, 5.856, 17.772], [7.562, 2.781, 14.062], [8.091, 6.616, 14.541], [9.312, 1.2, 16.387], [6.684, 2.924, 12.466], [6.944, 7.418, 15.539], [8.063, 9.0, 15.809], [3.131, 9.982, 15.921], [5.809, 1.395, 12.961], [2.572, 1.284, 18.889], [6.436, 10.138, 15.22], [1.342, 3.076, 16.11], [6.444, 1.464, 14.887], [8.933, 5.092, 14.794], [5.646, 6.541, 16.415], [9.795, 2.697, 15.468], [1.212, 4.63, 14.907], [4.446, 9.514, 13.155], [3.565, 7.854, 13.687], [5.719, 3.194, 17.59]]}, "structure_after_r2SCAN": {"cell_angstrom": [10.5, 10.5, 29.0], "elements": "Si Si O O Si O Si O Si Si O O O O O O Si O O Si O O Si O O O O O Si O O O O Si O O Si Si O O Si O Si Si O O Si Si O O O O O O Si O O O O O O O Si O O Si O Si Si O O Si O O O Hf Hf O Hf Hf O Hf Hf O O O O O O Hf O O O O O O O O O Hf Hf O O O Hf Hf O O O Hf O O O O Hf O Hf O O Hf Hf O Hf Hf Hf Hf O O O O O Hf O Hf O O O O O Hf O O O Hf O O O Al Al Al O Al O O O O Zr Al O Al O O O Zr O", "tags": "101011110001111000100001101100000001100111100011101010011100011000010001112212221112122122111221222121121112122221211122121121211122221121211122111111111111111111111", "positions_angstrom": [[1.763, 0.512, 12.206], [3.743, 7.962, 6.316], [10.383, 7.48, 11.875], [6.683, 7.696, 8.211], [0.607, 8.583, 10.917], [1.423, 7.858, 9.735], [8.867, 6.865, 11.64], [2.68, 5.587, 9.315], [7.82, 4.75, 7.369], [2.595, 2.684, 7.646], [5.491, 1.182, 6.483], [4.519, 7.692, 15.368], [4.109, 6.374, 12.499], [1.702, 9.403, 11.798], [7.35, 9.825, 9.27], [7.615, 5.301, 8.888], [2.109, 6.927, 8.626], [10.08, 1.79, 8.482], [5.965, 6.471, 10.664], [6.416, 6.373, 9.096], [4.412, 10.348, 8.445], [3.906, 3.559, 7.965], [4.159, 0.345, 6.908], [7.942, 7.112, 12.899], [8.226, 7.601, 10.352], [9.396, 4.462, 7.206], [6.02, 4.504, 12.582], [1.355, 0.56, 13.773], [6.806, 7.455, 6.6], [1.114, 6.364, 7.494], [6.284, 1.548, 8.979], [2.072, 2.208, 9.082], [2.573, 7.153, 5.464], [4.028, 4.717, 9.086], [5.128, 5.672, 8.433], [0.809, 1.225, 11.096], [8.664, 8.883, 9.486], [6.64, 1.864, 7.414], [7.368, 5.939, 6.344], [6.257, 6.315, 20.059], [9.309, 3.757, 11.38], [10.473, 3.488, 10.302], [9.074, 3.576, 14.271], [9.496, 8.738, 6.671], [3.752, 9.564, 6.016], [1.523, 3.654, 6.972], [4.741, 0.382, 12.269], [0.596, 2.114, 9.739], [4.452, 4.325, 10.599], [0.493, 5.216, 5.276], [9.009, 5.324, 11.308], [6.892, 3.44, 7.136], [3.288, 1.075, 12.03], [9.544, 8.254, 8.233], [1.056, 6.641, 5.902], [5.364, 10.375, 10.872], [9.903, 9.543, 10.348], [7.97, 2.884, 11.225], [3.296, 7.754, 7.881], [2.926, 1.389, 6.755], [8.011, 1.134, 7.016], [9.895, 3.484, 12.891], [5.133, 5.432, 11.632], [10.473, 7.84, 5.719], [5.292, 7.533, 5.984], [9.605, 1.288, 6.988], [10.063, 10.273, 6.606], [5.84, 0.045, 9.364], [0.107, 3.94, 6.268], [7.954, 8.522, 6.129], [10.096, 2.412, 5.88], [4.849, 3.643, 16.248], [4.22, 5.221, 18.907], [3.25, 3.771, 16.763], [2.099, 4.154, 21.834], [8.818, 0.652, 23.215], [7.247, 1.75, 18.253], [4.817, 7.658, 21.64], [3.572, 0.655, 23.225], [6.232, 2.404, 22.115], [0.745, 3.914, 17.755], [0.54, 6.5, 15.262], [1.27, 9.946, 15.512], [10.069, 4.157, 21.629], [0.545, 2.38, 19.97], [10.068, 0.656, 21.633], [4.868, 2.408, 23.591], [6.266, 9.049, 19.954], [4.817, 0.658, 21.637], [0.985, 5.905, 22.115], [9.432, 7.694, 15.237], [1.116, 6.494, 17.096], [9.299, 1.211, 18.165], [10.066, 7.656, 21.63], [2.098, 7.657, 21.835], [5.269, 7.907, 17.708], [10.116, 2.407, 23.589], [7.676, 9.406, 23.639], [7.675, 5.9, 23.644], [5.075, 9.568, 16.416], [6.232, 9.405, 22.117], [9.488, 10.27, 15.439], [9.265, 7.245, 18.912], [2.425, 2.405, 23.65], [2.338, 5.294, 18.347], [0.821, 0.663, 18.777], [7.701, 9.193, 17.43], [2.426, 9.405, 23.65], [7.632, 1.708, 16.311], [3.57, 7.655, 23.227], [7.347, 0.654, 21.824], [4.818, 4.162, 21.64], [2.097, 0.655, 21.837], [0.777, 9.302, 17.434], [0.985, 2.404, 22.119], [5.986, 2.296, 19.885], [0.62, 7.872, 18.845], [5.204, 5.102, 15.7], [10.117, 9.401, 23.59], [8.821, 7.651, 23.216], [10.051, 3.961, 19.505], [7.674, 2.402, 23.638], [7.389, 7.776, 18.76], [4.451, 7.689, 19.614], [0.984, 9.404, 22.118], [4.374, 0.734, 19.55], [7.348, 4.155, 21.825], [5.035, 2.378, 15.278], [8.128, 3.608, 18.977], [1.706, 7.997, 14.563], [7.344, 7.653, 21.831], [3.57, 4.154, 23.226], [10.116, 5.902, 23.586], [8.82, 4.152, 23.214], [2.59, 7.198, 18.956], [0.808, 9.533, 19.951], [4.867, 5.906, 23.601], [3.662, 9.453, 19.659], [2.424, 5.905, 23.646], [6.151, 4.557, 19.103], [5.526, 0.489, 17.88], [0.87, 5.553, 19.798], [4.869, 9.407, 23.596], [6.23, 5.902, 22.122], [0.894, 1.223, 16.616], [6.84, 5.944, 17.708], [7.63, 2.813, 14.011], [8.141, 6.672, 14.523], [9.409, 1.269, 16.343], [6.733, 2.946, 12.432], [7.004, 7.525, 15.492], [8.15, 9.086, 15.744], [3.231, 10.056, 15.926], [5.844, 1.435, 12.911], [2.684, 1.367, 18.832], [6.528, 10.216, 15.16], [1.432, 3.171, 16.047], [6.527, 1.527, 14.86], [8.968, 5.139, 14.752], [5.741, 6.617, 16.384], [9.875, 2.766, 15.424], [1.262, 4.713, 14.84], [4.472, 9.568, 13.167], [3.628, 7.879, 13.689], [5.819, 3.295, 17.531]]}, "run_times": ["melt and quench of 2 cells with the learned potential PET-MAD, 64 runs (165 atoms): 2,112 to 6,407 s each on 4 vCPUs (AMD EPYC, Intel Xeon).", "r²SCAN relaxation, 128 runs (165 atoms): 99 to 1,020 s each on 16 vCPUs (AMD EPYC, Intel Xeon).", "HSE06 single point, 3 runs (165 atoms): 383 to 416 s each on 16 vCPUs (AMD EPYC)."]}